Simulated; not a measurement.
{"formula": "GaSb", "space_group": "F-43m", "property": "point defect", "of": {"defect": "interstitial H"}, "method": {"name": "r²SCAN+rVV10 supercell at one k-point, searched from several starting structures in PBEsol, corrected for its size, and set against HSE06's band edges, with the energies of the states that are stable or nearly so from a larger supercell of 128 atoms", "program": "VASP 6.6.1, with our DFT code for the band edges and the permittivity, and pydefect 0.10.1 for the correction", "known_error": "Hydrogen's levels were 0.07 eV from measured ones on average in eight semiconductors; formation energies were 0.5 eV off for Schottky and Frenkel pairs, nearly all in halides, and a like calculation of neutral oxygen vacancies was 0.8 eV off; those tests had no larger supercell."}, "notes": ["H₂ is taken as no richer than at 1000 K and 1 bar, and all else is at 0 K.", "Only the nearest neighbours are listed, so longer bonds may be left out.", "The remaining notes are on the crystal's structure and ground state.", "Without spin–orbit coupling, a narrow gap in r²SCAN+rVV10 of a compound of Sb, Te, Hg or Tl can be too wide as well as too narrow.", "With spin–orbit coupling a gap in r²SCAN+rVV10 is usually too narrow, so it needn't be nearer the real one than the gap without."], "structure": {"cell": {"a": 6.104}, "sites": [["Ga", "4a", 0, 0, 0], ["Sb", "4c", 0.25, 0.25, 0.25]], "relaxed_in": "r²SCAN+rVV10", "starting_structure": "a calculated one from the Materials Project"}, "values": {"host_band_gap_eV": 0.87, "stable_charges": [1, -1], "transition_levels": [{"charges": "+1/-1", "above_valence_band_eV": 0.37, "below_conduction_band_eV": 0.51}], "formation_energy_with_fermi_level_at_valence_band_top_eV": {"+1": 1.7, "0": 2.36, "-1": 2.44}, "formation_energy_with_fermi_level_in_mid_gap_eV": 2.0, "growth_for_these_energies": {"favours_the_defect": "most", "chemical_potentials_from_elements_at_0_K_eV": {"H": -0.71}, "in_equilibrium_with": ["H₂ gas at 1000 K and 1 bar"]}, "capture_of_a_carrier": {"charge_before": 0, "captures": "hole", "zero_phonon_line_eV": 0.66, "relaxation_energy_eV": 0.33, "mean_phonon_energy_meV": 123, "huang_rhys_factor": null, "classical_barrier_to_nonradiative_capture_eV": 0.08, "emission_peak_if_radiative_eV": null, "emission_width_at_300_K_eV": null}}, "ground_state": {"method": "r²SCAN+rVV10", "program": "our DFT code", "energy_above_hull_meV_per_atom": 0, "magnetic_order": "none"}, "notes_on_the_results": {"notes": ["Charges from +1 to −1 were calculated, in a supercell of 54 atoms whose images lie 12.9 Å apart. There, at one mean-value k-point, away from Γ, VASP relaxed twelve defect structures with PBEsol, and then, with r²SCAN+rVV10, the best at each charge that the defect held. A relaxation stops, often at its first step in the second functional, once it is predicted to gain under 4 meV more in the first or 8 meV in the second, and that gain is counted. One that runs out of steps may have up to 50 meV left. The size correction (after Kumagai and Oba) uses a static permittivity of 16.2. Across a direct gap of only 0.52 eV that permittivity may be too large, and so the correction too small.", "Aligned by the mean electrostatic potential, HSE06's valence-band top lies 0.14 eV below r²SCAN+rVV10's, and its conduction-band bottom 0.23 eV above r²SCAN+rVV10's, whose gap is 0.50 eV with the supercell's settings. These values leave out spin–orbit coupling, which narrows the ground state's gap by 0.22 eV. Unless it is said below, a deep level stays put while those edges move, so its depth changes by that edge's shift.", "With r²SCAN+rVV10, VASP also relaxed the states that are stable or nearly so in a larger supercell, of 128 atoms whose images lie 17.3 Å apart, and corrected them likewise. That changed their energies by +0.04 eV at +1, +0.01 eV at 0 and +0.03 eV at −1. The results include those changes, while the structures, the relaxation that follows a capture and any other state's energy are the first cell's. Counting from the valence-band top, the first cell alone gave (+1/−1) at 0.37 eV.", "The level (+1/−1) takes more than one electron at once (negative U), and there the charge 0 lies 0.29 eV higher.", "At a charge of +1, it has 1 Sb at 1.74 Å and 1 Ga at 1.76 Å. At a charge of −1, it has 1 Ga at 1.63 Å, and one Ga atom has moved 1.0 Å towards it.", "At a charge of 0 the defect can capture a hole from the valence-band top, which frees 0.66 eV. The atoms then move, by 4.7 amu^½ Å in mass-weighted distance, and give 0.33 eV to phonons, so the emission peaks at 0.33 eV. Of that relaxation, 0.02 eV is the correction for the cell's size, mostly for the ions' polarisation beyond it. The motion and its forces are only those within the cell. By the forces that set off that motion, the phonons' mean energy is 123 meV, and so the Huang–Rhys factor is 2.7. That makes the band 0.47 eV wide at half its height in the cold, and 0.48 eV at 300 K. The two states' parabolas cross 0.08 eV up, which is the classical barrier to capture without light. Any error in HSE06's gap passes into these energies. This capture is at the level (+1/0), 0.66 eV above the valence-band top and 0.21 eV below the conduction-band bottom. That isn't among the levels above, since the state at a charge of 0 misses being stable by 0.29 eV where it comes nearest. In that state, with one unpaired electron and 65% of the atoms' spin on one Sb and one Ga, it has 1 Ga at 1.60 Å. Stiff modes rule the phonons' mean energy, and far softer ones the atoms' motion, so that Huang–Rhys factor can't be trusted. By these energies so much of what the capture frees goes to phonons that it would hardly give light, so its peak and width are only for information. In our tests in GaN, this method's emission peaks were 0.15 to 0.9 eV too low."]}, "run_times": {"this_property": ["Our DFT code, r²SCAN single point, 2 runs (2 atoms): 3 s (6×6×6 k-mesh) and 4 s (9×9×9 k-mesh) on 4 vCPUs (AMD EPYC).", "Our DFT code, r²SCAN single point with band energies, 3 runs (2 atoms, 7×7×7 k-mesh): from 3 s (bands at 9 k-points) to 5 s (bands at 83 k-points) on 4 vCPUs (AMD EPYC), summing to 12 s.", "Our DFT code, HSE06 single point with band energies (2 atoms, 7×7×7 k-mesh, bands at 3 k-points): 19 s on 16 vCPUs (AMD EPYC).", "Our DFT code, r²SCAN DFPT Γ-point phonons, permittivity and Born charges with their ground state (2 atoms, 9×9×9 k-mesh, 9×9×9 k-mesh for the density and further k-points of its own for the field's response): 13 s on 4 vCPUs (AMD EPYC).", "pydefect, finite-size charge corrections, 16 runs: 2 s each on 4 vCPUs (AMD EPYC), summing to 32 s.", "Its runs, timed or not, include those on the perfect crystal, and any on an element, but not those behind its hull of competing phases."]}}